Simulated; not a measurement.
{"formula": "VPt8Ga2", "space_group": "C2/m", "property": "orbital make-up of the electronic states", "method": {"name": "r²SCAN, with Löwdin's projections of the states", "program": "our DFT code", "known_error": "In our tests on 61 crystals, our DFT code and VASP agreed within 0.05 eV on a centre and 1 point on a share nine times in ten, but another choice of orbitals often changes a share by 10 to 60% of itself, and typically moves a centre by 0.1 eV, or by 0.3 for an early metal's d and 0.7 for a metal's p."}, "notes": ["Our DFT code projects the states on free atoms' orbitals, made orthogonal by Löwdin's method, and our own script averages over energy, so counts and shares are approximate.", "A shell's centre is the mean energy of the middle 80% of its filled states, over all its element's atoms, and its marks are the means around their 10% and 90% points. Its count includes its share of the bonds, so a formally empty shell has one too.", "Energies are from the Fermi level, and states are counted down to −12 eV, or −17 for V 3d, Ga 4s and Ga 4p. A shell may have gaps between its marks, so its centre is a mean and needn't be a level. Weight in a distant band can pull a mark far out, and the centre too.", "Densities of states are of both spins, and are converged to about 5%, except beside narrow peaks and in dips. Those at the Fermi level are averaged over about 0.1 eV, so beside a steep edge they take in its tail.", "The rest of the states lies in shells that aren't named, such as most elements' outer s, or in no orbital, as between the atoms. Most metals' empty p shells aren't projected on, so their neighbours' counts and shares take in part of that weight.", "These states are calculated without spin–orbit coupling, which would split Pt 5d.", "The remaining notes are on the crystal's structure and ground state.", "r²SCAN can give a metal moments that are too large, or that the real one lacks, and can choose the wrong order."], "structure": {"cell": {"a": 13.951, "b": 3.99, "c": 6.265, "beta": 109.43}, "sites": [["V", "2a", 0, 0, 0], ["Pt", "4i", 0.102, 0, 0.4567], ["Pt", "4i", 0.1782, 0, 0.9331], ["Pt", "4i", 0.3585, 0, 0.8032], ["Pt", "4i", 0.4569, 0, 0.2704], ["Ga", "4i", 0.2835, 0, 0.3503]], "relaxed_in": "r²SCAN", "starting_structure": "a calculated one from the Alexandria database"}, "values": {"filled_shells": {"V 3d": {"electrons_per_atom": 3.7, "centre_eV": -2.25, "lower_mark_eV": -5.5, "upper_mark_eV": -0.3}, "Pt 5d": {"electrons_per_atom": 9.0, "centre_eV": -3.53, "lower_mark_eV": -6.0, "upper_mark_eV": -1.0}, "Ga 4s": {"electrons_per_atom": 1.1, "centre_eV": -7.77, "lower_mark_eV": -10.3, "upper_mark_eV": -2.4}, "Ga 4p": {"electrons_per_atom": 2.3, "centre_eV": -4.84, "lower_mark_eV": -8.2, "upper_mark_eV": -1.3}}, "states_at_the_fermi_level_per_eV_per_atom": 0.82, "mean_states_per_eV_per_atom_in_ranges_from_the_fermi_level": {"−1.5 to 0 eV": 0.87, "−0.3 to 0 eV": 0.88, "0 to 0.3 eV": 0.62, "0 to 1.5 eV": 0.54}, "shares_at_the_fermi_level_percent": {"Pt 5d": 70, "V 3d": 14, "Ga 4p": 5, "Ga 4s": 2, "the rest": 9}, "states_at_the_fermi_level_per_eV_per_atom_of_its_element": {"V 3d": 1.28, "Pt 5d": 0.79, "Ga 4s": 0.079, "Ga 4p": 0.23}}, "ground_state": {"method": "r²SCAN", "program": "our DFT code", "energy_above_hull_meV_per_atom": 90, "magnetic_order": "antiferromagnetic"}, "notes_on_the_results": {"notes": ["Within 1.5 eV of the Fermi level the density of states, per eV and atom and averaged over about 0.1 eV, is highest (1.18) at −1.40 eV. Within 1.5 eV of the Fermi level it is lowest (0.44) at +1.30 eV."]}, "run_times": {"this_property": ["Our DFT code, r²SCAN single point with density of states, 2 runs (22 atoms, 6×6×6 k-mesh, 1,100-point k-mesh for the density of states, spin-polarised): 7.5 to 16 min each on 16 vCPUs (Intel Xeon)."]}}